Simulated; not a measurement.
{"formula": "C19H14Au2Cl2NP", "space_group": "P-1", "property": "electric field gradients and quadrupole couplings", "method": {"name": "r²SCAN+rVV10", "program": "dft", "known_error": "These runs use's own PAW data, which differ from the ground state's."}, "notes": ["The gradients are for atoms at rest. Vzz is the tensor's principal value of largest size. A coupling is the size of eQVzz/h, for the isotope's tabulated quadrupole moment Q (Stone, IAEA, INDC(NDS)-0833, 2021). A site's number counts its element's sites in the structure's order.", "Spin–orbit coupling is left out, which can move the gradients at and beside Au. In our tests it moved some heavy elements' by next to nothing, and Bi's in Bi₂Se₃ by over half.", "Our tests had no ²H, and no ¹⁴N in a molecule. Where water or a CH₃, NH₃ or NH₄ group turns, a measured coupling is an average, and can be far smaller.", "The remaining notes are on the crystal's structure and ground state.", "In a crystal of molecules, the gap in r²SCAN+rVV10 was typically 35 to 45% narrower than by G₀W₀ in our tests."], "caution": "Some of these results are doubtful; see the notes after them.", "values": {"sites": {"N": {"Vzz_1e21_V_per_m2": -1.64, "asymmetry": 0.8, "isotope": "14N", "quadrupole_coupling_size_MHz": 0.811, "highest_NQR_line_MHz": 0.77}, "H1": {"Vzz_1e21_V_per_m2": 2.68, "asymmetry": 0.07, "isotope": "2H", "quadrupole_coupling_size_MHz": 0.186, "highest_NQR_line_MHz": 0.142}, "H2": {"Vzz_1e21_V_per_m2": 2.68, "asymmetry": 0.06, "isotope": "2H", "quadrupole_coupling_size_MHz": 0.185, "highest_NQR_line_MHz": 0.142}, "H3": {"Vzz_1e21_V_per_m2": 2.64, "asymmetry": 0.06, "isotope": "2H", "quadrupole_coupling_size_MHz": 0.182, "highest_NQR_line_MHz": 0.14}, "H4": {"Vzz_1e21_V_per_m2": 2.72, "asymmetry": 0.06, "isotope": "2H", "quadrupole_coupling_size_MHz": 0.188, "highest_NQR_line_MHz": 0.144}, "H5": {"Vzz_1e21_V_per_m2": 2.79, "asymmetry": 0.05, "isotope": "2H", "quadrupole_coupling_size_MHz": 0.193, "highest_NQR_line_MHz": 0.147}, "H6": {"Vzz_1e21_V_per_m2": 2.72, "asymmetry": 0.05, "isotope": "2H", "quadrupole_coupling_size_MHz": 0.188, "highest_NQR_line_MHz": 0.143}, "H7": {"Vzz_1e21_V_per_m2": 2.72, "asymmetry": 0.05, "isotope": "2H", "quadrupole_coupling_size_MHz": 0.188, "highest_NQR_line_MHz": 0.143}, "H8": {"Vzz_1e21_V_per_m2": 2.76, "asymmetry": 0.08, "isotope": "2H", "quadrupole_coupling_size_MHz": 0.191, "highest_NQR_line_MHz": 0.147}, "H9": {"Vzz_1e21_V_per_m2": 2.75, "asymmetry": 0.07, "isotope": "2H", "quadrupole_coupling_size_MHz": 0.19, "highest_NQR_line_MHz": 0.146}, "H10": {"Vzz_1e21_V_per_m2": 2.8, "asymmetry": 0.06, "isotope": "2H", "quadrupole_coupling_size_MHz": 0.193, "highest_NQR_line_MHz": 0.148}, "H11": {"Vzz_1e21_V_per_m2": 2.71, "asymmetry": 0.06, "isotope": "2H", "quadrupole_coupling_size_MHz": 0.187, "highest_NQR_line_MHz": 0.143}, "H12": {"Vzz_1e21_V_per_m2": 2.7, "asymmetry": 0.08, "isotope": "2H", "quadrupole_coupling_size_MHz": 0.186, "highest_NQR_line_MHz": 0.143}, "H13": {"Vzz_1e21_V_per_m2": 2.76, "asymmetry": 0.05, "isotope": "2H", "quadrupole_coupling_size_MHz": 0.191, "highest_NQR_line_MHz": 0.145}, "H14": {"Vzz_1e21_V_per_m2": 2.72, "asymmetry": 0.05, "isotope": "2H", "quadrupole_coupling_size_MHz": 0.188, "highest_NQR_line_MHz": 0.144}, "Au1": {"Vzz_1e21_V_per_m2": -57.9, "asymmetry": 0.13, "Vzz_axis": "along its bonds to Cl and P", "isotope": "197Au", "quadrupole_coupling_size_MHz": 766, "highest_NQR_line_MHz": 384}, "Au2": {"Vzz_1e21_V_per_m2": -63.9, "asymmetry": 0.1, "Vzz_axis": "towards a neighbouring C", "isotope": "197Au", "quadrupole_coupling_size_MHz": 845, "highest_NQR_line_MHz": 423}, "C1": {"Vzz_1e21_V_per_m2": -2.03, "asymmetry": 0.93}, "C2": {"Vzz_1e21_V_per_m2": 3.34, "asymmetry": 0.13}, "C3": {"Vzz_1e21_V_per_m2": -5.31, "asymmetry": 0.17}, "C4": {"Vzz_1e21_V_per_m2": -3.12, "asymmetry": 0.71}, "C5": {"Vzz_1e21_V_per_m2": 3.51, "asymmetry": 0.14}, "C6": {"Vzz_1e21_V_per_m2": 3.22, "asymmetry": 0.35}, "C7": {"Vzz_1e21_V_per_m2": 3.33, "asymmetry": 0.07}, "C8": {"Vzz_1e21_V_per_m2": 2.0, "asymmetry": 0.77}, "C9": {"Vzz_1e21_V_per_m2": 3.32, "asymmetry": 0.16}, "C10": {"Vzz_1e21_V_per_m2": 2.08, "asymmetry": 0.92}, "C11": {"Vzz_1e21_V_per_m2": 3.62, "asymmetry": 0.07}, "C12": {"Vzz_1e21_V_per_m2": 3.36, "asymmetry": 0.03}, "C13": {"Vzz_1e21_V_per_m2": 3.49, "asymmetry": 0.14}, "C14": {"Vzz_1e21_V_per_m2": 3.19, "asymmetry": 0.19}, "C15": {"Vzz_1e21_V_per_m2": 3.35, "asymmetry": 0.09}, "C16": {"Vzz_1e21_V_per_m2": 3.57, "asymmetry": 0.06}, "C17": {"Vzz_1e21_V_per_m2": 3.12, "asymmetry": 0.16}, "C18": {"Vzz_1e21_V_per_m2": 3.76, "asymmetry": 0.01}, "C19": {"Vzz_1e21_V_per_m2": 3.44, "asymmetry": 0.05}, "P": {"Vzz_1e21_V_per_m2": -5.72, "asymmetry": 0.33}, "Cl1": {"Vzz_1e21_V_per_m2": 16.0, "asymmetry": 0.13, "isotope": "35Cl", "quadrupole_coupling_size_MHz": 31.6, "highest_NQR_line_MHz": 15.8}, "Cl2": {"Vzz_1e21_V_per_m2": 16.6, "asymmetry": 0.07, "isotope": "35Cl", "quadrupole_coupling_size_MHz": 32.8, "highest_NQR_line_MHz": 16.4}}}, "structure": {"cell": {"a": 9.596, "b": 9.648, "c": 10.428, "alpha": 79.21, "beta": 80.53, "gamma": 81.98}, "sites": [["N", "2i", 0.0031, 0.2711, 0.4504], ["H", "2i", 0.0627, 0.0557, 0.1242], ["H", "2i", 0.0943, 0.0696, 0.6284], ["H", "2i", 0.1156, 0.2476, 0.9108], ["H", "2i", 0.1466, 0.532, 0.818], ["H", "2i", 0.1674, 0.0222, 0.8858], ["H", "2i", 0.3082, 0.8934, 0.5909], ["H", "2i", 0.2885, 0.2475, 0.7074], ["H", "2i", 0.3776, 0.6124, 0.8224], ["H", "2i", 0.3753, 0.0838, 0.1833], ["H", "2i", 0.3886, 0.8587, 0.858], ["H", "2i", 0.3927, 0.6448, 0.0958], ["H", "2i", 0.4328, 0.3604, 0.1074], ["H", "2i", 0.4478, 0.9037, 0.3691], ["H", "2i", 0.4671, 0.6935, 0.2975], ["Au", "2i", 0.1285, 0.5436, 0.2068], ["Au", "2i", 0.2518, 0.5127, 0.4809], ["C", "2i", 0.0271, 0.7314, 0.849], ["C", "2i", 0.033, 0.8702, 0.8672], ["C", "2i", 0.0951, 0.6475, 0.5255], ["C", "2i", 0.1202, 0.1747, 0.4277], ["C", "2i", 0.1514, 0.6386, 0.8349], ["C", "2i", 0.1581, 0.0711, 0.5323], ["C", "2i", 0.163, 0.9146, 0.8718], ["C", "2i", 0.1982, 0.1825, 0.3005], ["C", "2i", 0.2237, 0.2688, 0.9108], ["C", "2i", 0.2643, 0.3008, 0.0233], ["C", "2i", 0.2769, 0.9741, 0.5103], ["C", "2i", 0.2816, 0.6843, 0.838], ["C", "2i", 0.2872, 0.8223, 0.8564], ["C", "2i", 0.3152, 0.0822, 0.281], ["C", "2i", 0.321, 0.2698, 0.7957], ["C", "2i", 0.3551, 0.9798, 0.3852], ["C", "2i", 0.4027, 0.3329, 0.0202], ["C", "2i", 0.4584, 0.302, 0.793], ["C", "2i", 0.4996, 0.3318, 0.906], ["P", "2i", 0.14, 0.3214, 0.1704], ["Cl", "2i", 0.1169, 0.7823, 0.2163], ["Cl", "2i", 0.437, 0.3498, 0.428]], "relaxed_in": "r²SCAN+rVV10", "starting_structure": "a measured one from the Crystallography Open Database"}, "ground_state": {"method": "r²SCAN+rVV10", "program": "dft", "energy_above_hull_meV_per_atom": 233, "magnetic_order": "none"}, "notes_on_the_results": {"notes": ["By Löwdin's projections in the DFT code, Au1's d orbitals hold 9.66 electrons, and dxy + dx²−y² − (dxz + dyz)/2 − dz² is +0.26, with z along the axis of Vzz; Au2's d orbitals hold 9.50 electrons, and dxy + dx²−y² − (dxz + dyz)/2 − dz² is +0.38, with z along the axis of Vzz. These counts move charge from anions to cations, so they compare only between sites with like neighbours, and to about 0.03 electron. A positive imbalance makes Vzz more positive, but uneven p orbitals, which aren't counted, often outweigh it.", "The gradient at Au1 and Au2 is less sure than the known error says. Those of linear gold(I) were 11 to 38% too small, and those of square-planar gold(III) up to 1.9 mm/s off, most of all where the measured one is near zero.", "Where the asymmetry is near 1, Vzz's sign and axis say little.", "The remaining notes are on the crystal's structure and ground state.", "Its volume ends 6% smaller than in the measured structure from which it began. The calculation leaves out thermal and zero-point expansion."]}, "run_times": {"this_property": ["r²SCAN+rVV10 single point with electric field gradients (78 atoms, 48 k-points): 82 s on 4 vCPUs (Intel Xeon).", "r²SCAN+rVV10 single point (78 atoms, 48 k-points): 54 s on 16 vCPUs (AMD EPYC).", "Together these used 20 vCPU-minutes."]}}